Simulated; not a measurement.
{"formula": "Sc2ZrRu5Si2", "space_group": "P4/mbm", "property": "orbital make-up of the electronic states", "method": {"name": "r²SCAN, with Löwdin's projections of the states", "program": "our DFT code", "known_error": "In our tests on 61 crystals, our DFT code and VASP agreed within 0.05 eV on a centre and 1 point on a share nine times in ten, but another choice of orbitals often changes a share by 10 to 60% of itself, and typically moves a centre by 0.1 eV, or by 0.3 for an early metal's d and 0.7 for a metal's p."}, "notes": ["Our DFT code projects the states on free atoms' orbitals, made orthogonal by Löwdin's method, and our own script averages over energy, so counts and shares are approximate.", "A shell's centre is the mean energy of the middle 80% of its filled states, over all its element's atoms, and its marks are the means around their 10% and 90% points. Its count includes its share of the bonds, so a formally empty shell has one too.", "Energies are from the Fermi level, and states are counted down to −12 eV, or −17 for Sc 3d, Zr 4d and Si 3p. A shell may have gaps between its marks, so its centre is a mean and needn't be a level. Weight in a distant band can pull a mark far out, and the centre too.", "Densities of states are of both spins, and are converged to about 5%, except beside narrow peaks and in dips. Those at the Fermi level are averaged over about 0.1 eV, so beside a steep edge they take in its tail.", "The rest of the states lies in shells that aren't named, such as most elements' outer s, or in no orbital, as between the atoms. Most metals' empty p shells aren't projected on, so their neighbours' counts and shares take in part of that weight.", "The d shell of Sc is wide enough to take in part of the neighbours' states, so its weight in the filled states and at the Fermi level can be too high."], "structure": {"cell": {"a": 9.834, "c": 3.23}, "sites": [["Sc", "4g", 0.1725, 0.6725, 0], ["Zr", "2a", 0, 0, 0], ["Ru", "2c", 0, 0.5, 0.5], ["Ru", "8j", 0.0707, 0.2109, 0.5], ["Si", "4g", 0.3731, 0.8731, 0]], "relaxed_in": "r²SCAN", "starting_structure": "a calculated one from the Alexandria database"}, "values": {"filled_shells": {"Sc 3d": {"electrons_per_atom": 1.7, "centre_eV": -1.86, "lower_mark_eV": -4.7, "upper_mark_eV": -0.4}, "Zr 4d": {"electrons_per_atom": 2.9, "centre_eV": -2.3, "lower_mark_eV": -4.0, "upper_mark_eV": -0.7}, "Ru 4d": {"electrons_per_atom": 7.5, "centre_eV": -2.26, "lower_mark_eV": -4.6, "upper_mark_eV": -0.6}, "Si 3p": {"electrons_per_atom": 2.6, "centre_eV": -4.2, "lower_mark_eV": -5.7, "upper_mark_eV": -1.4}}, "states_at_the_fermi_level_per_eV_per_atom": 0.65, "mean_states_per_eV_per_atom_in_ranges_from_the_fermi_level": {"−1.5 to 0 eV": 1.11, "−0.3 to 0 eV": 0.72, "0 to 0.3 eV": 0.46, "0 to 1.5 eV": 0.29}, "shares_at_the_fermi_level_percent": {"Ru 4d": 53, "Sc 3d": 15, "Si 3p": 8, "Zr 4d": 7, "the rest": 17}, "states_at_the_fermi_level_per_eV_per_atom_of_its_element": {"Sc 3d": 0.5, "Zr 4d": 0.43, "Ru 4d": 0.69, "Si 3p": 0.24}}, "ground_state": {"method": "r²SCAN", "program": "our DFT code", "energy_above_hull_meV_per_atom": 23, "magnetic_order": "none"}, "notes_on_the_results": {"notes": ["Within 1.5 eV of the Fermi level the density of states, per eV and atom and averaged over about 0.1 eV, is highest (1.44) at −1.45 eV. Within 1.5 eV of the Fermi level it is lowest (0.12) at +0.70 eV."]}, "run_times": {"this_property": ["Our DFT code, r²SCAN single point with density of states (20 atoms, 176 k-points, 980-point k-mesh for the density of states): 69 s on 16 vCPUs (Intel Xeon)."]}}